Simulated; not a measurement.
{"formula": "Y2Ag2Al3", "space_group": "C2/m", "property": "relaxed structure and formation energy", "method": {"name": "r²SCAN", "program": "dft", "known_error": "On alloys and other crystals with few anions or none in our tests, it missed measured formation enthalpies by 0.05 eV per atom and volumes by 1.5% on average. Its competing phases and elements may have used any of our builds. Put on one zero, their energies agreed within 0.13 meV per atom in nine of ten, but about one magnetic run in fifty ended in another state."}, "notes": ["A learned potential took the relaxation's first steps, and DFT finished it. No distortion of lower symmetry was looked for, except any that an order of spins or orbitals brings, so the crystal may be unstable against one.", "The hull is built from a list of measured and predicted phases of these elements, in the same method. Most of those were relaxed by a learned potential and then loosely by DFT, which in a few left the potential's cell as it was.", "In our tests the cohesive energies of 22 transition metals missed by 0.4 eV per atom on average, and a compound carries its elements' errors in proportion.", "The states at the Fermi level are averaged over about 0.1 eV.", "A label such as Al1 counts that element's sites, in the structure's order.", "The formation energy is relative to hcp Y (ferromagnetic in r²SCAN, unlike the real metal; the moments lower that metal by about 40 meV per Y atom), fcc Ag and fcc Al.", "Our list of phases has no other structure of this formula, so none was compared."], "structure": {"cell": {"a": 10.618, "b": 4.394, "c": 6.797, "beta": 115.23}, "sites": [["Y", "4i", 0.3507, 0, 0.2233], ["Ag", "4i", 0.3554, 0, 0.7593], ["Al", "2a", 0, 0, 0], ["Al", "4i", 0.1006, 0, 0.4311]], "relaxed_in": "r²SCAN", "before_relaxation": {"source": "a calculated one from the Alexandria database", "space_group": "C2/m", "cell": {"a": 10.692, "b": 4.415, "c": 6.822, "beta": 115.16}, "sites": [["Y", "4i", 0.351, 0, 0.224], ["Ag", "4i", 0.3543, 0, 0.7582], ["Al", "2a", 0, 0, 0], ["Al", "4i", 0.0996, 0, 0.4315]]}}, "values": {"formation_energy_eV_per_atom": -0.426, "energy_above_hull_meV_per_atom": 52, "cohesive_energy_eV_per_atom": 3.96, "band_gap_eV": 0.0, "states_at_fermi_level_per_eV_per_atom": 0.38, "unenhanced_sommerfeld_coefficient_mJ_per_K2_per_mol_of_atoms": 0.9, "density_g_per_cm3": 5.49, "volume_Å3_per_atom": 20.49, "magnetic_order": "none", "dimensions_of_bonding": 3, "is_polar": false, "nearest_neighbours_Å": {"Al–Al": 2.66, "Ag–Al": 2.67, "Y–Ag": 3.07}, "neighbours": {"Y": "5 Ag (4 at 3.07 to 3.18 and 1 at 3.62 Å), 8 Al at 3.09 to 3.50 Å and 3 Y (2 at 3.62 and 1 at 3.75 Å)", "Ag": "5 Al (1 at 2.67, 2 at 2.69 and 2 at 2.78 Å), 5 Y (4 at 3.07 to 3.18 and 1 at 3.62 Å) and 1 Ag at 3.40 Å", "Al1": "2 Al at 2.66 Å, 4 Ag at 2.78 Å and 6 Y (2 at 3.37 and 4 at 3.42 Å)", "Al2": "2 Al at 2.66 and 2.67 Å, 3 Ag (1 at 2.67 and 2 at 2.69 Å) and 5 Y (2 at 3.09, 2 at 3.27 and 1 at 3.50 Å)"}, "lowest_mixture_of_other_formulas": [{"formula": "Y2Ag4Al3", "space_group": "C2/m", "share_of_atoms": 0.429, "formation_energy_eV_per_atom": -0.415, "structure_is_from": "our own calculations"}, {"formula": "YAl2", "space_group": "Fd-3m", "share_of_atoms": 0.286, "formation_energy_eV_per_atom": -0.581, "structure_is_from": "the Materials Project"}, {"formula": "YAgAl", "space_group": "Imm2", "share_of_atoms": 0.286, "formation_energy_eV_per_atom": -0.469, "structure_is_by_analogy": true}], "energy_above_that_mixture_meV_per_atom": 52}, "notes_on_the_results": {"notes": ["No lower state came from starting with parallel or opposed spins."]}, "run_times": {"relaxation_and_ground_state": ["The learned potential PET-MAD, first guess at the structure, which DFT may not use (7 atoms): 10 s on 4 vCPUs (Intel Xeon).", "r²SCAN single point, 8 runs (7 atoms): from 9 s (240 k-points, light settings) to 23 s (240 k-points, spin-polarised, light settings) on 4 vCPUs (AMD EPYC), summing to 1.9 min.", "r²SCAN single point, 5 runs: from 9 s (7 atoms, 672 k-points) to 16 s (14 atoms, 120 k-points, spin-polarised, light settings) on 16 vCPUs (AMD EPYC), summing to 62 s.", "r²SCAN relaxation (7 atoms, 288 k-points, 5 steps): 10 s on 16 vCPUs (AMD EPYC).", "r²SCAN single point with band energies (7 atoms, 300 k-points, bands at 424 k-points): 10 s on 16 vCPUs (AMD EPYC).", "Together these used 30 vCPU-minutes."]}}